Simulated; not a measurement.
{"formula": "Ni5PdCu6", "space_group": "Immm", "property": "plasma frequency and Fermi velocity", "method": {"name": "r²SCAN", "program": "The DFT code and BoltzTraP2 26.3.1", "known_error": "In our tests on 28 metals, its plasma frequencies missed the measured ones by 13% in the median and were mostly too high, most of all in the magnets Fe and FeSn, at 1.7 and 2.6 times the measured."}, "notes": ["These are the figures of the magnetic order that is given, and can change much with that order."], "caution": "Some of these results are doubtful; see the notes after them.", "values": {"plasma_frequency_eV": null, "rms_fermi_velocity_1e5_m_per_s": null, "resistivity_times_mean_free_path_1e-16_ohm_m2": null}, "structure": {"cell": {"a": 3.531, "b": 7.218, "c": 10.669}, "sites": [["Ni", "2a", 0, 0, 0], ["Ni", "4i", 0, 0, 0.3261], ["Ni", "4j", 0.5, 0, 0.1681], ["Pd", "2d", 0.5, 0, 0.5], ["Cu", "4h", 0, 0.2599, 0.5], ["Cu", "8l", 0, 0.2461, 0.1683]], "relaxed_in": "r²SCAN", "starting_structure": "a calculated one from the Alexandria database"}, "ground_state": {"method": "r²SCAN", "program": "dft", "energy_above_hull_meV_per_atom": 95, "magnetic_order": "antiferromagnetic", "kind_of_order_is_decided_in_this_method": false}, "notes_on_the_results": {"notes": ["The sums over the Fermi surface are at 300 K, without spin–orbit coupling. The plasma frequency is Drude's, unscreened. All electrons are taken to have one mean free path λ, which isn't calculated. Correlations that make electrons heavier are left out. The figures below failed a check, so they are only a guide, and aren't given as values.", "The plasma frequency is 4.59 eV along b, 4.05 along a and 3.98 along c, with a root mean square of 4.22. The root-mean-square velocity is 3.18 × 10⁵ m/s. On their own k-mesh, these sums have 0.76 states per eV and atom at the Fermi level.", "The resistivity times λ is 10.1 × 10⁻¹⁶ Ω m² along a, 10.2 along b and 12.3 along c, with a harmonic mean of 10.8.", "These figures fail our check of the slopes at some points, where the interpolated ones are about 8% too shallow.", "The remaining notes are on the crystal's structure and ground state.", "The magnetic order is undecided, since the lowest states are too close to rank with confidence. DFT often gives a metal weak moments that the real one lacks, so this one's may not be real."]}, "run_times": {"this_property": ["r²SCAN single point with band energies, 70 runs (12 atoms, 675 k-points, spin-polarised): from 50 s (bands at 98 k-points) to 2.9 min (bands at 339 k-points) on 16 vCPUs, summing to 2.0 h.", "BoltzTraP2, band interpolation and Boltzmann transport, 4 runs (12 atoms): from 22 s (24 bands, 98 irreducible k-points) to 53 s (26 bands, 1,701 irreducible k-points) on 4 vCPUs (AMD EPYC), summing to 2.2 min.", "BoltzTraP2, band interpolation and Boltzmann transport, 2 runs (12 atoms): 1.8 min (24 bands, 4,847 irreducible k-points) and 12 min (26 bands, 13,883 irreducible k-points) on 32 vCPUs (Intel Xeon).", "Together these used 40 vCPU-hours."]}}